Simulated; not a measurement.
{"formula": "KCr2O4", "space_group": "P2/m", "property": "band gap", "method": {"name": "HSE06, without phonons or spin–orbit coupling", "program": "dft", "known_error": "In our tests on 44 magnetic insulators of 3d metals, HSE06 missed the measured gap, mostly an edge of absorption, by 0.7 eV on average, and was usually too wide."}, "notes": ["The least direct gap is taken within one spin.", "HSE06 can hold up moments and open a false gap in a compound that is really a metal, as many with one d electron or a mixed valence are.", "Coordinates of k are in the reciprocal axes of the conventional cell.", "The remaining notes are on the crystal's structure and ground state.", "r²SCAN+U can choose the wrong magnetic order, or give one to a crystal that really has none."], "caution": "The crystal's structure or ground state is in some doubt; see the notes after the results.", "values": {"band_gap_eV": 0.5, "gap_type": "indirect", "valence_top_at": "zone-boundary point k = (0.5, 0, −0.5)", "conduction_bottom_at": "zone-boundary point k = (0, 0.5, 0.5)", "least_direct_gap_eV": 0.66, "least_direct_gap_at": "zone-boundary point k = (0, 0.5, 0.5)", "sizes_of_the_largest_moments_within_atomic_spheres_μB": {"Cr": 2.37}}, "structure": {"cell": {"a": 5.015, "b": 2.965, "c": 6.444, "beta": 105.6}, "sites": [["K", "1a", 0, 0, 0], ["Cr", "1f", 0, 0.5, 0.5], ["Cr", "1g", 0.5, 0, 0.5], ["O", "2m", 0.2191, 0, 0.6562], ["O", "2n", 0.2785, 0.5, 0.3395]], "relaxed_in": "r²SCAN+U (U = 1 eV on Cr)", "starting_structure": "a guess, made by putting other elements into another crystal's structure, and relaxing or resizing it with learned potentials"}, "ground_state": {"method": "r²SCAN+U", "program": "dft", "energy_above_hull_meV_per_atom": 77, "band_gap_eV": 0.0, "magnetic_order": "ferromagnetic", "kind_of_order_is_decided_in_this_method": false}, "notes_on_the_results": {"notes": ["Both edges belong to the majority spin.", "The structure was relaxed as a metal's, since r²SCAN+U leaves it no gap.", "The remaining notes are on the crystal's structure and ground state.", "The crystal's relaxation began in space group P-1 with 7 atoms in the primitive cell, and ended within 0.03 Å of the higher symmetry of space group P2/m.", "Learned potentials relaxed some other structures of this formula and put them higher, and DFT didn't calculate them, so one may still be lower.", "The magnetic order is undecided, since the lowest states are too close to rank with confidence.", "The crystal comes out as a metal with its U, which suits insulators: a U favours moments, and an order of charges or orbitals that would open a gap can be missed."]}, "run_times": {"this_property": ["HSE06 single point with band energies, 3 runs (7 atoms, 144 k-points, spin-polarised): from 72 s to 82 s (both of those: bands at 10 k-points) on 16 vCPUs (Intel Xeon), summing to 3.9 min.", "PBEsol+U single point, 6 runs (7 atoms, 30 k-points, spin-polarised): 5 to 10 s each on 4 vCPUs (Intel Xeon), summing to 44 s.", "PBEsol+U search for the lowest filling of the orbitals (7 atoms, 30 k-points, spin-polarised, light settings): 21 s on 4 vCPUs (Intel Xeon).", "Together these used 66 vCPU-minutes."]}}